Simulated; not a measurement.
{"formula": "BiCrO4", "space_group": "Cmcm", "property": "band gap", "method": {"name": "HSE06, without phonons or spin–orbit coupling, but for the values that name the coupling", "program": "dft", "known_error": "In our tests on 44 magnetic insulators of 3d metals, HSE06 missed the measured gap, mostly an edge of absorption, by 0.7 eV on average, and was usually too wide."}, "notes": ["Whether the gap is direct is judged in the zone of the magnetic cell, which is twice as large as the crystal's primitive cell and folds its bands.", "That is with the moments along c, and is only an estimate, since a magnet's band edges may be other states in the two methods.", "The remaining notes are on the crystal's structure and ground state.", "r²SCAN+U can choose the wrong magnetic order, or give one to a crystal that really has none."], "values": {"band_gap_eV": 2.26, "gap_type": "indirect, but nearly direct", "least_direct_gap_eV": 2.28, "band_gap_with_spin_orbit_eV": 2.3, "sizes_of_the_largest_moments_within_atomic_spheres_μB": {"Cr": 0.78}}, "structure": {"cell": {"a": 7.343, "b": 6.756, "c": 7.308}, "sites": [["Bi", "4c", 0, 0.1004, 0.25], ["Cr", "4c", 0, 0.6427, 0.25], ["O", "8f", 0, 0.1792, 0.5778], ["O", "8g", 0.1895, 0.5096, 0.25]], "relaxed_in": "r²SCAN+U (U = 1 eV on Cr)", "starting_structure": "a calculated one from the Open Quantum Materials Database"}, "ground_state": {"method": "r²SCAN+U", "program": "dft", "energy_above_hull_meV_per_atom": 63, "band_gap_eV": 0.85, "band_gap_with_spin_orbit_eV": 0.9, "magnetic_order": "antiferromagnetic"}, "notes_on_the_results": {"notes": ["The gap with spin–orbit coupling is HSE06's, plus the 0.04 eV that the coupling adds to the gap in r²SCAN+U on this structure.", "The coupling changes the ground state's gap by at most a third, and on average narrows its direct gaps by under a third of the least one, so the bands are taken not to be inverted by it."]}, "run_times": {"this_property": ["HSE06 single point with band energies (24 atoms, 24 k-points, bands at 5 k-points, spin-polarised): 55 s on 16 vCPUs (AMD EPYC)."]}}